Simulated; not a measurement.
{"formula": "Y4CI5", "space_group": "C2/m", "property": "relaxed structure and formation energy", "method": {"name": "r²SCAN+rVV10", "program": "our DFT code", "known_error": "On compounds with a large volume per atom in our tests, it missed measured formation enthalpies by 0.06 eV per atom and volumes by 1.7% on average. Its competing phases and elements may have used any of our builds. Put on one zero, their energies agreed within 0.13 meV per atom in nine of ten, but about one magnetic run in fifty ended in another state."}, "notes": ["A learned potential took the relaxation's first steps, and DFT finished it. No distortion of lower symmetry was looked for, except any that an order of spins or orbitals brings, so the crystal may be unstable against one.", "The values with spin–orbit coupling rest on a further run, with no atom moved. All the others leave it out. In our tests on six compounds, our DFT code and VASP differed by 0.01 eV per atom on average in the coupling's effect on the formation energy.", "The hull is built from a list of measured and predicted phases of these elements, in the same method. Most of those were relaxed by a learned potential and then loosely by DFT, which in a few left the potential's cell as it was.", "In our tests the cohesive energies of 22 transition metals missed by 0.4 eV per atom on average, and a compound carries its elements' errors in proportion.", "The states at the Fermi level are averaged over about 0.1 eV.", "A label such as Y1 counts that element's sites, in the structure's order.", "The formation energy is relative to hcp Y (ferromagnetic in r²SCAN+rVV10, unlike the real metal; the moments lower that metal by about 40 meV per Y atom), graphite and solid I₂.", "Our list of phases has no other structure of this formula, so none was compared."], "structure": {"cell": {"a": 18.557, "b": 3.958, "c": 8.494, "beta": 103.07}, "sites": [["Y", "4i", 0.1332, 0, 0.0671], ["Y", "4i", 0.4996, 0, 0.1905], ["C", "2a", 0, 0, 0], ["I", "2c", 0, 0, 0.5], ["I", "4i", 0.3294, 0, 0.1807], ["I", "4i", 0.3332, 0, 0.6529]], "relaxed_in": "r²SCAN+rVV10", "before_relaxation": {"source": "a calculated one from the Materials Project", "space_group": "C2/m", "cell": {"a": 18.899, "b": 3.984, "c": 8.565, "beta": 102.93}, "sites": [["Y", "4i", 0.1303, 0, 0.0655], ["Y", "4i", 0.4996, 0, 0.1895], ["C", "2a", 0, 0, 0], ["I", "2c", 0, 0, 0.5], ["I", "4i", 0.3312, 0, 0.1775], ["I", "4i", 0.3351, 0, 0.6577]]}}, "values": {"formation_energy_eV_per_atom": -1.325, "energy_above_hull_meV_per_atom": 0, "cohesive_energy_eV_per_atom": 4.56, "band_gap_eV": 0.0, "states_at_fermi_level_per_eV_per_atom": 0.44, "unenhanced_sommerfeld_coefficient_mJ_per_K2_per_mol_of_atoms": 1.04, "density_g_per_cm3": 5.48, "volume_Å3_per_atom": 30.38, "magnetic_order": "none", "formation_energy_with_spin_orbit_eV_per_atom": -1.311, "band_gap_with_spin_orbit_eV": 0.0, "states_at_fermi_level_with_spin_orbit_per_eV_per_atom": 0.44, "dimensions_of_bonding": 3, "is_polar": false, "nearest_neighbours_Å": {"Y–C": 2.41, "Y–I": 3.05}, "neighbours": {"Y1": "1 C at 2.41 Å, 5 I (2 at 3.05, 2 at 3.08 and 1 at 3.55 Å) and 4 Y at 3.51 Å [YCI₅ octahedron, uneven bonds, angles 77 to 102°]", "Y2": "2 C at 2.56 Å (101° apart), 4 I (1 at 3.09, 1 at 3.14 and 2 at 3.29 Å) and 5 Y (1 at 3.24 and 4 at 3.51 Å) [YC₂I₄ octahedron, angles 74 to 101°]", "C": "6 Y (2 at 2.41 and 4 at 2.56 Å)", "I1": "4 Y at 3.29 Å", "I2": "4 Y (2 at 3.08, 1 at 3.14 and 1 at 3.55 Å)", "I3": "3 Y (2 at 3.05 and 1 at 3.09 Å)"}, "lowest_mixture_of_other_formulas": [{"formula": "Y6C2I7", "space_group": "C2/m", "share_of_atoms": 0.75, "formation_energy_eV_per_atom": -1.302, "structure_is_from": "the Materials Project"}, {"formula": "YI2", "space_group": "R3m", "share_of_atoms": 0.225, "formation_energy_eV_per_atom": -1.493, "structure_is_from": "Alexandria"}, {"formula": "Y", "share_of_atoms": 0.025}], "energy_above_that_mixture_meV_per_atom": -13}, "notes_on_the_results": {"notes": ["Through its 1 C and 5 I, Y1 shares edges with 8 Y, and corners with 2 Y (Y–C/I–Y 166 to 180°). Through its 2 C and 4 I, Y2 shares edges with 8 Y, and corners with 5 Y (Y–C/I–Y 166 to 180°).", "The strongest bonds, judged by their lengths, form a three-dimensional network, which would be layers without the Y–I bonds of 3.55 Å or more.", "The relaxed crystal is itself among the listed phases, one from the Materials Project, and the Materials Project or the COD lists a sample in its space group.", "Weak moments appear on a coarse mesh of k-points, but not on the finest."]}, "run_times": {"relaxation_and_ground_state": ["Our DFT code, r²SCAN+rVV10 single point, 2 runs (10 atoms): 12 s (80 k-points, light settings) and 15 s (36 k-points, spin-polarised) on 4 vCPUs (AMD EPYC).", "Our DFT code, r²SCAN+rVV10 single point, 12 runs (spin-polarised): from 10 s (10 atoms, 80 k-points, light settings) to 70 s (10 atoms, 360 k-points) on 16 vCPUs (AMD EPYC), summing to 4.4 min.", "Our DFT code, r²SCAN+rVV10 relaxation, 2 runs (10 atoms, 144 k-points, spin-polarised, 6 steps): 27 to 36 s each on 16 vCPUs (AMD EPYC).", "Our DFT code, r²SCAN+rVV10 single point with band energies (10 atoms, 160 k-points, bands at 225 k-points): 15 s on 16 vCPUs (AMD EPYC).", "Our DFT code, r²SCAN+rVV10 single point with density of states (10 atoms, 80 k-points, 640-point k-mesh for the density of states): 12 s on 16 vCPUs (AMD EPYC).", "Our DFT code, r²SCAN+rVV10+SOC single point with density of states (10 atoms, 80 k-points, 640-point k-mesh for the density of states): 51 s on 16 vCPUs (AMD EPYC).", "Together these used 1.8 vCPU-hours."]}}